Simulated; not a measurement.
{"material": "amorphous Ga₉₅Zn₅ oxide", "family": "amorphous oxide semiconductors", "design": {"base": "Ga", "second": "Zn", "second_percent": 5, "third": null, "third_percent": 0, "fourth": null, "fourth_percent": 0}, "nominal_atomic_percent": {"Ga": 38.38, "O": 59.6, "Zn": 2.02}, "method": "One cell of this glass, which learned potentials quenched from the melt and DFT then relaxed. One cell's values scatter about the glass's. Springs kept the hot anions from pairing. So fast a quench leaves more disorder than a real glass has, and the composition may really crystallise or unmix. VASP then calculated the cells in r²SCAN+rVV10 at one k-point, without spin. A cell counts as relaxed if no force is over 0.15 eV/Å. A learned potential proposes how the ions follow a strain or a field, and directions in which it slides are pinned. That can leave one cell's modulus a fifth too high. The moduli are Voigt's averages, an upper bound. Neighbours are counted within 1.32 times the cation's usual distance to its three nearest anions, and their means are over the cations. The mean bond length averages each kind of bond's median. The formation energy is from the elements' crystals and molecules, whose runs had their own cutoff and k-meshes, with no correction. The electrons' responses are plain r²SCAN's. The spectrum is of independent electrons on a finer mesh, with the empty bands raised by HSE06's shift. Tauc's line is fitted where α is 30,000 to 200,000 per cm, and no gap is given where it ends well below the cells' lowest transitions. The index is at 633 nm, from ε∞ in a finite field, with that spectrum's dispersion.", "check_against_measurements": {"summary": "Against measurements on dense films and bulk glasses of oxides and oxynitrides, this method's mean error, and its root-mean-square error in a change, were: density 1% low and 5% (45 cases); Young's modulus 18% low and 21% (29 cases); index 1% high and 3% (34 cases); dielectric constant κ 3% low and 37% (76 cases); Tauc gap 13% low and 23% (31 cases, and 1 with no value). Over amorphous materials of all sorts, they were 1% high and 2% for 50 bond lengths, and 1% high and 13% for 53 coordination numbers. No formation energy or thermal conductivity was compared.", "properties": {"density": {"bar": "met", "least_change_taken_as_resolved": "12%"}, "Young's modulus": {"bar": "missed, with an error in a change of 21% (23% among films), against a bar of 11% and 64% for predicting no change", "least_change_taken_as_resolved": "26%"}, "refractive index": {"bar": "missed, with an error in a change of 4.1% among films, against a bar of 3.5% and 19% for predicting no change", "least_change_taken_as_resolved": "7%"}, "dielectric constant κ": {"bar": "missed, with an error in a change of 37% (45% among films), against a bar of 15% and 90% for predicting no change", "least_change_taken_as_resolved": "57%"}, "mean bond length": {"bar": "missed, with an error in a change of 2.7% among films, against a bar of 2% and 22% for predicting no change", "least_change_taken_as_resolved": "4%"}, "mean coordination number": {"bar": "missed, with an error in a change of 13% (15% among films), against a bar of 10% and 69% for predicting no change", "least_change_taken_as_resolved": "17%"}}}, "atoms_in_the_cell": {"Ga": 38, "O": 59, "Zn": 2}, "density_g_per_cm3": 5.293, "youngs_modulus_gpa": 114.576, "mean_coordination": 4.675, "mean_bond_length_angstrom": 1.914, "formation_energy_ev_per_atom": -1.991, "static_dielectric_constant": 11.288, "refractive_index": 1.897, "bulk_modulus_gpa": 99.765, "shear_modulus_gpa": 43.778, "electronic_dielectric_constant": 3.495, "hse06_gap_between_levels_at_gamma_ev": 3.335, "failures": [], "structure_from_the_learned_potential": {"cubic_cell_side_angstrom": 10.568, "positions_angstrom": {"Ga": [[2.715, 5.057, 8.369], [3.846, 8.642, 0.581], [10.291, 6.463, 9.791], [2.93, 6.391, 2.111], [3.179, 0.884, 9.646], [2.817, 8.514, 4.213], [10.414, 9.574, 3.717], [4.617, 3.443, 3.305], [0.486, 3.493, 9.67], [7.767, 2.914, 2.781], [8.014, 2.613, 10.109], [5.915, 5.909, 2.04], [2.931, 10.18, 6.727], [10.24, 9.606, 6.737], [7.551, 10.155, 3.074], [5.195, 8.786, 8.772], [10.187, 4.41, 6.241], [7.563, 0.152, 7.822], [1.032, 2.188, 7.12], [1.988, 8.15, 8.581], [10.4, 4.829, 1.998], [6.002, 0.743, 0.341], [7.285, 5.889, 9.594], [6.557, 2.72, 5.924], [4.965, 0.524, 3.566], [2.595, 3.705, 1.18], [3.717, 2.681, 6.109], [10.299, 6.815, 4.798], [0.54, 9.042, 0.855], [2.747, 5.537, 5.29], [8.558, 7.182, 2.063], [5.326, 5.904, 7.246], [9.124, 1.659, 5.089], [5.772, 8.804, 5.724], [7.205, 5.652, 4.864], [5.327, 3.207, 8.94], [2.502, 0.712, 2.156], [0.038, 0.444, 9.423]], "O": [[6.084, 0.07, 2.09], [1.584, 1.659, 9.179], [8.846, 8.891, 2.867], [1.638, 5.027, 2.165], [0.838, 10.339, 2.382], [3.094, 10.419, 0.609], [0.993, 8.198, 4.154], [5.209, 2.045, 4.726], [8.792, 9.373, 7.953], [2.18, 7.967, 1.342], [8.901, 5.585, 5.656], [6.44, 7.127, 6.003], [7.805, 1.405, 6.494], [8.582, 1.096, 3.263], [1.504, 8.994, 6.97], [7.056, 6.744, 3.331], [0.004, 2.746, 5.546], [2.202, 4.153, 9.991], [3.509, 3.963, 4.723], [6.308, 9.977, 4.467], [3.392, 10.065, 3.389], [9.856, 10.479, 0.444], [3.646, 7.88, 9.355], [4.649, 1.957, 10.145], [1.292, 6.436, 8.743], [5.2, 2.424, 7.265], [3.487, 6.181, 6.864], [7.105, 2.302, 1.11], [9.748, 6.171, 3.081], [9.774, 2.243, 10.092], [10.531, 3.745, 7.921], [4.567, 4.848, 8.722], [2.488, 1.252, 6.095], [10.171, 4.859, 0.128], [7.918, 3.133, 4.661], [9.922, 7.564, 0.695], [10.448, 0.741, 7.608], [3.903, 8.949, 5.714], [6.182, 4.631, 6.087], [7.036, 3.999, 9.331], [3.753, 10.302, 8.335], [9.524, 3.279, 2.295], [4.599, 7.145, 1.544], [2.443, 3.594, 7.18], [10.119, 0.051, 5.144], [1.575, 2.212, 1.487], [6.302, 4.278, 3.04], [3.284, 6.738, 3.946], [6.174, 7.001, 8.576], [4.085, 4.62, 1.84], [0.926, 5.582, 5.516], [6.129, 9.568, 7.38], [7.152, 1.091, 9.371], [9.496, 8.101, 5.823], [4.011, 1.857, 2.522], [8.817, 6.382, 8.703], [1.0, 9.287, 9.614], [7.359, 6.208, 0.842], [5.506, 9.497, 10.431]], "Zn": [[10.171, 1.492, 1.611], [8.222, 7.552, 7.233]]}}, "structure_relaxed_by_dft": {"cubic_cell_side_angstrom": 10.533, "positions_angstrom": {"Ga": [[2.726, 5.066, 8.367], [3.831, 8.626, 0.575], [10.256, 6.409, 9.744], [2.912, 6.389, 2.106], [3.159, 0.887, 9.611], [2.801, 8.49, 4.2], [10.362, 9.528, 3.702], [4.636, 3.456, 3.33], [0.537, 3.441, 9.673], [7.761, 2.909, 2.789], [8.003, 2.619, 10.088], [5.868, 5.896, 2.014], [2.917, 10.152, 6.698], [10.195, 9.569, 6.715], [7.512, 10.106, 3.055], [5.194, 8.741, 8.74], [10.123, 4.407, 6.255], [7.551, 0.135, 7.814], [1.021, 2.194, 7.107], [1.989, 8.127, 8.54], [10.411, 4.788, 2.005], [5.973, 0.756, 0.334], [7.263, 5.85, 9.531], [6.545, 2.693, 5.93], [4.935, 0.537, 3.548], [2.677, 3.658, 1.189], [3.702, 2.682, 6.098], [10.233, 6.788, 4.774], [0.511, 8.995, 0.849], [2.717, 5.53, 5.294], [8.51, 7.14, 2.034], [5.312, 5.889, 7.198], [9.116, 1.654, 5.078], [5.756, 8.763, 5.691], [7.153, 5.582, 4.79], [5.322, 3.193, 8.907], [2.467, 0.725, 2.147], [10.53, 0.429, 9.395]], "O": [[6.047, 0.092, 2.076], [1.569, 1.669, 9.133], [8.814, 8.85, 2.836], [1.69, 4.974, 2.181], [0.815, 10.314, 2.365], [3.098, 10.393, 0.615], [0.983, 8.154, 4.127], [5.202, 2.043, 4.701], [8.774, 9.309, 7.965], [2.14, 7.942, 1.329], [8.836, 5.576, 5.637], [6.395, 7.074, 5.944], [7.794, 1.38, 6.48], [8.548, 1.083, 3.25], [1.487, 8.958, 6.928], [7.015, 6.761, 3.29], [0.018, 2.757, 5.531], [2.248, 4.152, 9.983], [3.493, 3.967, 4.713], [6.282, 9.953, 4.449], [3.358, 10.059, 3.386], [9.763, 10.404, 0.446], [3.64, 7.837, 9.326], [4.616, 1.974, 10.131], [1.294, 6.41, 8.711], [5.172, 2.374, 7.254], [3.471, 6.198, 6.857], [7.059, 2.348, 1.12], [9.712, 6.132, 3.06], [9.75, 2.209, 10.082], [10.487, 3.725, 7.929], [4.584, 4.849, 8.703], [2.469, 1.26, 6.072], [10.159, 4.815, 0.141], [7.912, 3.124, 4.67], [9.864, 7.517, 0.671], [10.39, 0.742, 7.58], [3.889, 8.919, 5.692], [6.145, 4.586, 6.073], [7.04, 3.974, 9.251], [3.732, 10.258, 8.311], [9.521, 3.249, 2.316], [4.574, 7.178, 1.559], [2.443, 3.611, 7.167], [10.123, 0.064, 5.124], [1.557, 2.211, 1.429], [6.33, 4.309, 3.111], [3.283, 6.716, 3.942], [6.178, 6.998, 8.524], [4.163, 4.641, 1.834], [0.901, 5.577, 5.524], [6.111, 9.543, 7.342], [7.126, 1.102, 9.346], [9.417, 8.104, 5.762], [3.969, 1.912, 2.494], [8.801, 6.323, 8.633], [1.008, 9.275, 9.58], [7.316, 6.149, 0.814], [5.507, 9.469, 10.392]], "Zn": [[10.11, 1.455, 1.617], [8.173, 7.499, 7.182]]}}, "run_times": ["melt and quench on the learned potential PET-MAD-S 1.6 (with VASP's single points, to correct its pressure), 6 runs (99 atoms): 1,808 to 3,902 s each on 16 vCPUs (AMD EPYC, Intel Xeon).", "r²SCAN+rVV10 relaxation in VASP, 6 runs (99 atoms): 481 to 2,089 s each on 16 vCPUs (AMD EPYC, Intel Xeon).", "r²SCAN response to a field in VASP, 4 runs (99 atoms): 1,205 to 2,796 s each on 16 vCPUs (AMD EPYC, Intel Xeon).", "r²SCAN+rVV10 force constants in VASP, 4 runs (99 atoms): 1,207 to 1,872 s each on 16 vCPUs (AMD EPYC).", "r²SCAN+rVV10 elastic constants in VASP, 6 runs (99 atoms): 1,527 to 2,841 s each on 16 vCPUs (AMD EPYC, Intel Xeon).", "HSE06 levels in VASP, 4 runs (99 atoms): 329 to 570 s each on 16 vCPUs (AMD EPYC).", "r²SCAN optical spectrum in VASP, 4 runs (99 atoms): 1,132 to 3,343 s each on 16 vCPUs (AMD EPYC, Intel Xeon)."]}